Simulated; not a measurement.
{"formula": "Cs2ThBr4Cl2", "space_group": "C2/m", "property": "spin–orbit splittings at the band edges", "method": {"name": "r²SCAN with spin–orbit coupling", "program": "dft", "known_error": "In our tests on 11 semiconductors with no atom heavier than tellurium, r²SCAN's split-off energies were typically 5% under the measured ones (in Carrier and Wei, arXiv:cond-mat/0403409), while its gaps are usually too narrow, and its spin splittings have had only one test against measurement (Sakano et al., arXiv:1205.3005)."}, "notes": ["The bands, and so the gap, were made self-consistent with spin–orbit coupling, with no atom moved.", "The crystal has an inversion, which with time reversal keeps every level twofold, so no band's spins are split.", "Coordinates of k are in the reciprocal axes of the conventional cell.", "The remaining notes are on the crystal's structure and ground state.", "The gap of a halide in r²SCAN+rVV10 is typically 25 to 35% too narrow, by our tests."], "structure": {"cell": {"a": 13.27, "b": 7.882, "c": 6.212, "beta": 91.88}, "sites": [["Cs", "4i", 0.3314, 0, 0.7382], ["Th", "2a", 0, 0, 0], ["Br", "8j", 0.0906, 0.2596, 0.7546], ["Cl", "4i", 0.1666, 0, 0.2516]], "relaxed_in": "r²SCAN+rVV10", "starting_structure": "a calculated one from the Alexandria database"}, "values": {"r²SCAN_gap_without_the_coupling_eV": 4.55, "r²SCAN_gap_with_the_coupling_eV": 4.46, "valence_top_at": "near k = (0.86, 0, −0.31)", "conduction_bottom_at": "zone-boundary point k = (0, 0, 0.5)", "valence_spin_splitting_meV": 0, "valence_spin_splitting_coefficient_α_eV_Å": 0, "conduction_spin_splitting_meV": 0, "conduction_spin_splitting_coefficient_α_eV_Å": 0}, "ground_state": {"method": "r²SCAN+rVV10", "program": "dft", "energy_above_hull_meV_per_atom": 6, "magnetic_order": "none"}, "notes_on_the_results": {"notes": ["Without the coupling, the conduction edge at the zone-boundary point k = (0, 0, 0.5) has three levels within 210 meV. With it, the second pair of levels there lies 212 meV higher than the first, and the third 279 meV higher. The closest fit to one threefold level has a split-off energy of 147 meV. That doesn't count as a value, since they may be unrelated f levels of Th.", "Without the coupling, the valence edge isn't a threefold level that lies clear of the other bands, so it gets no split-off energy."]}, "run_times": {"this_property": ["r²SCAN single point, 2 runs (9 atoms): 17 s (30 k-points) and 23 s (120 k-points) on 4 vCPUs (Intel Xeon).", "r²SCAN single point with band energies, 3 runs (9 atoms, 30 k-points): from 22 s (bands at 30 k-points) to 31 s (bands at 68 k-points) on 4 vCPUs (Intel Xeon), summing to 80 s.", "r²SCAN+SOC single point with band energies (9 atoms, 30 k-points, with a search for the band edges over many further k-points): 16 s on 16 vCPUs (Intel Xeon).", "Together these used 12 vCPU-minutes."]}}